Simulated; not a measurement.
{"formula": "CsLi2Cl2F", "space_group": "Cmcm", "property": "band gap", "method": {"name": "HSE06, without phonons or spin–orbit coupling, but for the values that name the coupling", "program": "dft"}, "notes": ["Coordinates of k are in the reciprocal axes of the conventional cell."], "structure": {"cell": {"a": 9.377, "b": 11.223, "c": 5.372}, "sites": [["Cs", "4c", 0, 0.1664, 0.25], ["Li", "8e", 0.3676, 0, 0], ["Cl", "8g", 0.2244, 0.8813, 0.25], ["F", "4c", 0, 0.5406, 0.25]], "relaxed_in": "r²SCAN+rVV10", "starting_structure": "a calculated one from the Alexandria database"}, "values": {"band_gap_eV": 6.8, "gap_type": "indirect, but nearly direct", "valence_top_at": "zone-boundary point k = (0, 0, 0.5)", "conduction_bottom_at": "Γ", "least_direct_gap_eV": 6.83, "least_direct_gap_at": "Γ", "band_gap_with_spin_orbit_eV": 6.8}, "ground_state": {"method": "r²SCAN+rVV10", "program": "dft", "energy_above_hull_meV_per_atom": 71, "band_gap_eV": 6.0, "magnetic_order": "none"}, "notes_on_the_results": {"notes": ["Spin–orbit coupling doesn't change the gap in r²SCAN on this structure, and so is taken not to change HSE06's."], "on_the_method": {"known_error": "In our tests on 19 halides to which it gave over 6 eV, HSE06 was 2 eV narrower than the measured gap on average."}}, "run_times": {"this_property": ["HSE06 single point with band energies (12 atoms, 16 k-points, bands at 2 k-points): 16 s on 16 vCPUs (Intel Xeon).", "r²SCAN single point, 2 runs (12 atoms): 8 s (128 k-points) and 9 s (48 k-points) on 4 vCPUs (Intel Xeon).", "r²SCAN single point with band energies (12 atoms, 48 k-points, bands at 67 k-points): 6 s on 16 vCPUs (Intel Xeon).", "r²SCAN single point with band energies (12 atoms, 48 k-points, bands at 29 k-points): 13 s on 4 vCPUs (Intel Xeon).", "r²SCAN+SOC single point with band energies (12 atoms, 48 k-points, with a search for the band edges over many further k-points): 10 s on 16 vCPUs (Intel Xeon).", "Together these used 11 vCPU-minutes.", "Of these, the runs added for a study of the band edges with spin–orbit coupling (methods run: r²SCAN, r²SCAN+SOC) used 6.3 vCPU-minutes.", "A calculation may also rest on runs that weren't added for it."]}}